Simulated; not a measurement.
{"formula": "KMn2O4", "space_group": "P-1", "property": "magnetocrystalline anisotropy and orbital moments", "method": {"name": "r²SCAN with spin–orbit coupling, in the projected form, by second variation, without the spins' canting", "program": "dft", "known_error": "Our tests hardly cover such a crystal, and so don't give its error. r²SCAN has no unique form for spins that can tilt. On 60 random magnets with small cells, in the DFT code but with older PAW data and coarser k-meshes, the spin–orbit part in its multicollinear form, which we trust less, differed from the projected form's by a median of 21%, and had the other sign for 6."}, "notes": ["The anisotropy is for 0 K, and includes the dipolar energy. We haven't tested the orbital moments against measurements.", "The remaining notes are on the crystal's structure and ground state.", "In our tests on oxides, the gap in r²SCAN with a U missed measured ones by 0.5 eV on average, and was about as often too wide as too narrow.", "r²SCAN+U can choose the wrong magnetic order, or give one to a crystal that really has none."], "caution": "Some of these results are doubtful; see the notes after them.", "structure": {"cell": {"a": 2.98, "b": 5.064, "c": 6.5, "alpha": 104.96, "beta": 91.25, "gamma": 93.48}, "sites": [["K", "1a", 0, 0, 0], ["Mn", "1f", 0.5, 0, 0.5], ["Mn", "1g", 0, 0.5, 0.5], ["O", "2i", 0.0251, 0.2081, 0.6545], ["O", "2i", 0.4653, 0.7408, 0.6638]], "relaxed_in": "r²SCAN+U (U = 1.7 eV on Mn)", "starting_structure": "a calculated one from the Materials Project"}, "values": {"anisotropy_constant_MJ_per_m3": 0.78, "anisotropy_energy_meV_per_magnetic_atom": 0.23, "easy_axis": "[1 −0.53 −0.59]", "hard_axis": "[1 0.48 0.24]", "direction_is_clear_of_the_known_error": null, "orbital_moments_μB": {"spins along [1 −0.53 −0.59]": {"Mn1": -0.012, "Mn2": -0.018}, "spins along [−0.62 1 −0.74]": {"Mn1": -0.012, "Mn2": -0.006}}}, "ground_state": {"method": "r²SCAN+U", "program": "dft", "energy_above_hull_meV_per_atom": 33, "magnetic_order": "antiferromagnetic"}, "notes_on_the_results": {"notes": ["In the calculated order, spins are opposed in all of the Mn1–Mn2 pairs at 2.86 Å and in all of the Mn1–Mn1 pairs at 2.98 Å. An element's sites are numbered as they come in the structure. The real crystal's pattern can be another.", "These values may be far off, even in sign, since it is an insulator whose Mn has 4 of one spin's d orbitals, and none of the other's, over 80% full.", "Spin–orbit coupling is added to the collinear state by second variation. In r²SCAN the spin moments within atomic spheres are Mn1 ±2.50, Mn2 ±3.22, O2 ±0.07 μB. This calculation leaves out the U, so its moments and gap differ from the ground state's. Without spin–orbit coupling, and on a rough k-mesh, the gap is about 0.6 eV.", "The easiest direction comes out as [1 −0.53 −0.59]. Spins along [−0.62 1 −0.74] cost 0.230 meV per magnetic atom more, and along [1 0.48 0.24], the hardest, 0.436. The barrier between the first two is K = 0.78 MJ/m³. In our tests on insulators semilocal functionals have missed by as much as this K, so which direction is easiest is in some doubt.", "In meV per magnetic atom, the energy along [−0.62 1 −0.74] less that along [1 −0.53 −0.59] is made of +0.241 from spin–orbit coupling in second variation and −0.011 from the dipolar fields between the atoms (without a sample's shape). Half the change in each element's spin–orbit energy is K +0.000, Mn +0.248, O −0.005. That splits what two elements cause together equally between them, and would add up to the first part if second order were exact.", "Orbital moments are means over a site's atoms, projected on orthogonalised (Löwdin) atomic orbitals, in second variation, and positive where parallel to the atom's spin.", "The dipolar part is summed over the spin density of the run without spin–orbit coupling. It leaves out each atom's field on itself, taking an atom to be all the points that lie nearest to it. With touching spheres as the atoms, it would be −0.002 meV per magnetic atom, in place of −0.011.", "In its projected form, r²SCAN sees the spin density only along the direction that is being tested, so a tilt of the spins away from that direction has no exchange field. Symmetry lets the spins cant when they lie along some of these directions. The projected form leaves out the energy of that canting, which can exceed the whole anisotropy, and reverse its sign. Second variation in the multicollinear form, which includes canting but can also give an ion a false anisotropy, above all one of spin ½, would make the whole energy along [−0.62 1 −0.74] less that along [1 −0.53 −0.59] +0.251 meV per magnetic atom, in place of +0.230.", "The finest k-mesh has 640 points, with a smearing of 0.05 eV. The directions are compared by their free energies at that smearing. The PAW data and the cutoff, of 594 eV, are the defaults of the DFT code.", "The remaining notes are on the crystal's structure and ground state.", "The crystal lies 33 meV per atom above another structure of this formula, one built by analogy with a form of NaFe₂O₄, in space group Pmmn."]}, "run_times": {"this_property": ["r²SCAN single point (14 atoms, 80 k-points, spin-polarised): 20 s on 4 vCPUs (Intel Xeon).", "NumPy and SciPy, dipolar sum over the spin density: 7 s on 4 vCPUs (Intel Xeon).", "r²SCAN single point with force-theorem magnetic anisotropy, continued from the converged state, 3 runs (14 atoms, 80 k-points, spin-polarised): from 96 s to 8.0 min (640-point k-mesh for the non-self-consistent bands) on 4 vCPUs (Intel Xeon), summing to 17 min.", "Together these used 68 vCPU-minutes."]}}